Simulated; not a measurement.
{"film": "amorphous In–Zn oxide (In:Zn = 1:5)", "defect": "one added H", "method": "Plane-wave PAW DFT in VASP 6.6.1, with the potentials In_d, Ga_d_GW, Zn, O and H, at 450 eV, in a periodic amorphous cell of about 72 metal atoms, made self-consistent at the one k-point (¼, ¼, ¼). Each run begins with a rough one in PBEsol, which in a charged cell gives a BRMIX warning, as it starts from neutral atoms. Every run is a single point at a structure that r²SCAN relaxed in our DFT code, in a cell that a learned potential had quenched. A defect's structure is a minimum from a search about one site. It needn't be the lowest there, nor its charge the stable one. The cell has one defect for about 100 O, and a uniform background cancels any charge. Its O are matched to the perfect film's by the least movement, which also names any vacant site, and a distance from the defect is from the nearest of that site and its H. r²SCAN and LAK are meta-GGAs, and HSE06 is a screened hybrid. A shift is a core electron's binding energy, as XPS sees it, less its element's mean in the perfect cell. An initial-state shift has no hole, and is that of the depth of r²SCAN's 1s level, for the metals too. A shift with the hole comes from the cost in total energy of taking an electron from one atom's O 1s, In 3d, Ga 2p or Zn 2p shell and out of the cell, while the valence electrons relax, without spin, and the atoms and the other core electrons are held. That cost less the 1s level's depth is set against its mean over eight O, or two atoms of that metal, drawn at random from the perfect cell, and the difference is added to the initial-state shift. A defect's cell is aligned with the perfect one on the levels of the half of the atoms that lie furthest from the defect. The atoms described are any hydroxyl's O, the nearest metal to any H on metal and, where electrons are trapped, the nearby metal or pair of metals whose spheres gain most s electrons in r²SCAN. Beside an H, those must also match the metals that hold the electrons in our DFT code. If that leaves no O or no metal, the most changed one is added, which is that within 4 Å whose 1s level the defect moves most, up or down. In, Ga and Zn count as bonded to O within 2.65, 2.35 and 2.5 Å, and to H within 2.45, 2.2 and 2.25, and H to O within 1.3.", "film's_making": "The film is modelled by 6 cubic, periodic and stoichiometric cells of 150 atoms, with no surface and no hydrogen of their own. A learned potential cooled each from a melt, at 30 K/ps from 1,900 to 700 K, at no pressure. Most compositions were cooled more slowly, but those like this one then tend to crystallise. 2 more of this film's cells were dropped for beginning to crystallise. r²SCAN relaxed the cells to zero pressure, though a cube keeps a shear stress of about 1 GPa, and aged them: it put a vacancy (neutral, and +2) or a proton at each O, or a hydride beside each metal atom, relaxed, undid that and relaxed again, and kept any form that was over 0.04 eV lower with no O–O or metal–metal bond. A wider search can still find lower ones. A sputtered or ALD film isn't made so, and its structure may differ.", "known_errors": "An initial-state shift can have the wrong sign beside a defect: in our first 450 or so defects, r²SCAN's hole added 0.4 to 1.0 eV at a hydroxyl, and took 0.3 to 1.0 eV from a metal with trapped electrons, 0.2 ± 0.1 from a hydride's metal and 0.1 ± 0.2 from an O beside a vacancy. Beside a charged defect that was alone, with no free carriers, the shifts would be roughly 0.2 eV higher for each positive charge and lower for each negative one, which can be 100% of them, and that isn't added. The few drawn atoms leave the zero of the shifts with a hole unsure by about 0.04 eV, or 8% of a shift of 0.5 eV. In five defects' cells, a cutoff of 600 eV or four k-points moved r²SCAN's shifts by at most 0.01 eV, or 2% of their mean size. Between gases, such shifts were within about 5% of those of PySCF with all electrons, though each metal had only two or three gases. No larger cell was tried, and no second code has repeated a film.", "lab_check": "Against hydroxyls' measured O 1s shifts in eight crystalline hydroxides and oxyhydroxides, r²SCAN's were 14% (0.16 eV) off on average, mostly too small, which passes our bar of 25%. LAK's and HSE06's were 12% off. In amorphous InGaZnO₄, ZnGa₂O₄ and ZnAl₂O₄, seven separations of O 1s from a metal's line, less the same in that metal's own oxide, were 92% (0.23 eV) off in r²SCAN, which misses that bar, though the sources themselves scatter by 0.1 to 0.3 eV. The shifts of metal–metal bonds in GaSe and InSe had the right sign and were 33% too small, but are too few for a test. No shift at a vacancy or a hydride was checked.", "series": "XPS shifts: added H atoms in amorphous In–Zn oxide (In:Zn = 1:5)", "cell": {"name": "cell 4, site 115", "atoms_with_no_defect": "In12 Zn60 O78", "side_Å": 12.29, "film's_density_g/cm³": 5.92}, "charge": "−1", "hydrogen_is": "H on metal", "atoms_within_4_Å_of_the_defect_or_described_below,_by_their_numbers_in_this_cell,_xyz_in_Å": "H 150: 0.00 0.00 0.00; Zn 68: -0.82 1.32 -0.41; Zn 35: 0.26 -1.28 -1.02; O 111: 0.33 -2.10 0.77; Zn 48: -1.17 -1.18 1.72; Zn 38: 1.66 -0.95 1.64; O 139: 2.22 0.89 1.19; O 115: 0.64 2.42 -1.17; O 101: 1.48 -0.39 -2.31; O 120: -1.14 2.16 1.32; O 114: -2.12 0.64 -1.76; O 91: 0.25 -0.30 2.88; O 98: -2.73 -0.31 1.14; In 0: 0.61 1.79 2.42; Zn 71: 2.23 2.47 0.04; Zn 44: 1.12 1.49 -2.81; O 119: -0.67 -2.12 -2.56; Zn 18: -3.56 0.63 -0.35; Zn 27: -2.77 1.42 2.18; In 1: -2.70 -1.45 -2.44; Zn 43: 0.34 -0.94 -3.84", "about_this_form": ["This form came from a search for H on metal, which usually isn't the lowest at this charge: in r²SCAN a hydroxyl beside a metal–metal bond is often lower."], "atoms": [{"line": "O 1s of atom 111", "is": "the most changed O within 4 Å", "neighbours_(and_how_many_O_each_metal_has)": "Zn at 1.90 Å (4 O), Zn at 1.96 Å (4 O), Zn at 1.98 Å (3 O), Zn at 2.01 Å (4 O); H at 2.27 Å", "from_the_defect_Å": 2.27, "in_the_perfect_film": "Zn at 1.86 Å (3 O), Zn at 1.97 Å (4 O), Zn at 1.98 Å (4 O), Zn at 2.03 Å (4 O)", "moved_from_there_Å": 0.19, "initial-state_shift_in_r²SCAN_eV": 0.12, "of_which_the_change_from_the_perfect_film_eV": -0.55, "shift_with_the_hole_eV": {"r²SCAN": 0.12, "LAK": 0.11, "HSE06": 0.12}}, {"line": "Zn 2p of atom 68", "is": "the nearest metal to an H on metal", "neighbours": "O at 1.95, 1.98 and 1.99 Å; H at 1.61 Å; nearest metal Zn at 2.82 Å", "from_the_defect_Å": 1.61, "in_the_perfect_film": "O at 1.96, 1.97, 2.02 and 2.06 Å; nearest metal Zn at 2.68 Å", "moved_from_there_Å": 0.19, "initial-state_shift_in_r²SCAN_eV": 0.23, "of_which_the_change_from_the_perfect_film_eV": -0.1, "shift_with_the_hole_eV": {"r²SCAN": -0.06, "LAK": -0.11, "HSE06": -0.08}}], "other_atoms_within_4_Å": {"columns": "the atom (and its neighbours), its distance from the defect in Å, its initial-state shift in r²SCAN, and the change in that from the perfect film, in eV", "rows": ["Zn 35 (3 O and 1 H, was 3 O) 1.66 0.57 -0.50", "Zn 48 (4 O) 2.40 0.06 -0.08", "Zn 38 (4 O) 2.52 -0.04 -0.13", "O 139 (InZn3) 2.67 -0.33 -0.16", "O 115 (Zn4) 2.76 0.06 -0.10", "O 101 (Zn4) 2.77 -0.06 -0.20", "O 120 (InZn3) 2.77 -0.32 0.10", "O 114 (In2Zn2) 2.83 0.16 0.02", "O 91 (InZn3) 2.90 -0.13 -0.17", "O 98 (Zn3, was Zn4) 2.98 -1.16 -0.53", "In 0 (5 O) 3.07 -0.14 -0.06", "Zn 71 (4 O) 3.32 -0.29 -0.39", "Zn 44 (4 O) 3.37 -0.03 0.08", "O 119 (InZn3) 3.39 0.28 -0.08", "Zn 18 (4 O) 3.63 -0.27 -0.35", "Zn 27 (5 O, was 4 O) 3.80 -0.36 -0.24", "In 1 (6 O, was 5 O) 3.92 0.12 -0.01", "Zn 43 (4 O) 3.97 0.05 -0.06"]}, "initial-state_shifts_in_r²SCAN_of_the_cell's_78_O": {"mean_change_from_the_perfect_film_of_the_9_within_4_Å_eV": -0.19, "greatest_eV": {"here": 0.63, "at_the_same_sites_in_the_perfect_film": 0.67}, "number_over_+0.8_eV": {"here": 0, "at_the_same_sites_in_the_perfect_film": 0}}, "rough_addition_to_the_shifts_beside_the_defect_if_it_were_alone,_with_no_background_or_free_carriers,_as_a_point_charge_in_the_film's_calculated_static_permittivity_eV": -0.23, "mean_seconds_for_one_hole_on_16_vCPUs,_with_the_last_two_starting_from_r²SCAN's_orbitals": {"the start in PBEsol": 132, "r²SCAN": 186, "LAK": 340, "HSE06": 1483}, "run_times": ["r²SCAN ground state, with core levels and field gradients, in VASP, 2 runs (150 to 151 atoms): 430 to 481 s each on 16 vCPUs (AMD EPYC).", "single points with a core hole in r²SCAN, then LAK, then HSE06, in VASP, 2 runs (151 atoms): 2,002 to 2,286 s each on 16 vCPUs (AMD EPYC, Intel Xeon).", "LAK ground state, with core levels and field gradients, in VASP (151 atoms): 467 s on 16 vCPUs (AMD EPYC).", "HSE06 ground state, with core levels and field gradients, in VASP (151 atoms): 1,653 s on 16 vCPUs (Intel Xeon)."]}